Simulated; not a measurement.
{"formula": "Cs2CdSn3Se8", "space_group": "P2_12_12_1", "property": "point defect", "of": {"defect": "In on Cd's site"}, "method": {"name": "DD-RSH-CAM supercell at one k-point, with the atoms held where r²SCAN+rVV10 left them after a search in PBEsol, and corrected for its size", "program": "VASP 6.6.1, with our DFT code for the band gap and the permittivities, and pydefect 0.10.1 for the correction", "known_error": "Seventeen donors' levels were 0.19 eV from measured ones on average, but the six deeper than 0.1 eV were 0.4 off and the worst 1.7."}, "notes": ["Charges from +1 to −1 were calculated, in a supercell of 112 atoms whose images lie 15.0 Å apart. There, at one mean-value k-point, away from Γ, VASP relaxed eleven defect structures with PBEsol, and then, with r²SCAN+rVV10, the best at each charge that the defect held. A relaxation stops, often at its first step in the second functional, once it is predicted to gain under 4 meV more in the first or 8 meV in the second, and that gain is counted. One that runs out of steps may have up to 50 meV left. The size correction (after Kumagai and Oba) uses a static permittivity taken as 7.8 to 11.7 by axis. In our DFT code's perturbation theory with r²SCAN a polar vibration is too near zero in frequency to fix the permittivity, and that vibration is taken as real and very soft.", "VASP then ran DD-RSH-CAM on four of the defect's structures and on the perfect cell, with the atoms held. Those are the states that were stable in r²SCAN or might become so, and the hybrid hasn't tested any other charge. The valence-band top is the perfect cell's highest level, moved by r²SCAN's step from its k-point to the true top, and the gap of 2.6 eV is DD-RSH-CAM's by our DFT code. These values leave out spin–orbit coupling, which narrows the ground state's gap by 0.08 eV. DD-RSH-CAM's share of exact exchange falls from 100% at short range to 18% at long range, which is the inverse of the crystal's electronic permittivity, and is half way between at 0.4 Å.", "Only the nearest neighbours are listed, so longer bonds may be left out.", "A shallow level's depth isn't the hybrid's own, since the model takes its mass and permittivity from the study in r²SCAN.", "The remaining notes are on the crystal's structure and ground state.", "The gap in r²SCAN+rVV10 is typically 20 to 30% too narrow, by our tests."], "values": {"host_band_gap_eV": 2.6, "stable_charges": [1, 0], "further_charges_may_be_stable": true, "transition_levels": [{"charges": "+1/0", "above_valence_band_eV": 2.56, "below_conduction_band_eV": 0.04, "kind": "shallow donor"}]}, "structure": {"cell": {"a": 7.962, "b": 12.67, "c": 18.559}, "sites": [["Cs", "4a", 0.2442, 0.1844, 0.1565], ["Cs", "4a", 0.249, 0.8787, 0.0499], ["Cd", "4a", 0.0169, 0.9978, 0.3461], ["Sn", "4a", 0.0077, 0.479, 0.6535], ["Sn", "4a", 0.2341, 0.4258, 0.9847], ["Sn", "4a", 0.2393, 0.4433, 0.3231], ["Se", "4a", 0.0088, 0.1163, 0.9499], ["Se", "4a", 0.0151, 0.107, 0.7376], ["Se", "4a", 0.0253, 0.8751, 0.2298], ["Se", "4a", 0.0337, 0.8682, 0.4587], ["Se", "4a", 0.2358, 0.6323, 0.1588], ["Se", "4a", 0.2352, 0.6239, 0.9542], ["Se", "4a", 0.2411, 0.8596, 0.8506], ["Se", "4a", 0.2411, 0.6418, 0.3546]], "relaxed_in": "r²SCAN+rVV10", "starting_structure": "a measured one from the Crystallography Open Database"}, "ground_state": {"method": "r²SCAN+rVV10", "program": "our DFT code", "energy_above_hull_meV_per_atom": 0, "magnetic_order": "none"}, "notes_on_the_results": {"notes": ["As the Fermi level rises through the gap, the defect's charge goes from +1 to 0. (+1/0) is shallow: no deeper state of its electron was found, and a hydrogen-like model with a calculated band mass of 0.25 free-electron masses binds it by roughly 0.04 eV. No negative state was found to be stable in the gap (but no starting structure put a second electron into the first one's distortion).", "Counting from the valence-band top, the study from r²SCAN+rVV10's energies, in HSE06's gap of 2.0 eV, has (+1/0) at 1.83 eV. That puts (+1/0) 0.19 eV below HSE06's conduction-band bottom. That study's energy at a charge of 0 isn't plain r²SCAN's, whose self-interaction tends to spread a carrier. The trapped electron's energy is taken from its orbital, as calculated in the same structure without that carrier. Not all of that study's levels are settled.", "At a charge of +1, it has 4 Se at 2.59 Å, where Cd had 4 Se at 2.65 Å.", "At a charge of −1 the extra electrons spread widely from each of the search's usual starting structures that settled in PBEsol, whose conduction band lies too low. So four distorted starting structures were relaxed again at a k-point where that band lies 0.25 eV higher. The lowest structure that kept those electrons localised was relaxed in r²SCAN+rVV10 at the usual k-point, and kept them there too."]}, "run_times": {"this_property": ["Our DFT code, r²SCAN DFPT permittivity and Born charges with their ground state (56 atoms, 12 k-points, 24-point k-mesh for the density and further k-points of its own for the field's response): 10 min on 16 vCPUs (AMD EPYC).", "Our DFT code, RPA@r²SCAN dielectric matrix at one q-point with its ground state (56 atoms, 1 k-point, 7,810 empty bands, 100 eV screening cutoff): 90 min on 16 vCPUs (Intel Xeon).", "Our DFT code, DD-RSH-CAM single point (56 atoms, 4 k-points): 16 min on 32 vCPUs (AMD EPYC).", "Our DFT code, DD-RSH-CAM's screened stand-in single point with band energies (56 atoms, 4 k-points, bands at 1 k-point): 18 min on 32 vCPUs (AMD EPYC).", "Our DFT code, r²SCAN single point, 2 runs (56 atoms): 22 s (6 k-points) and 2.6 min (24 k-points) on 16 vCPUs.", "Our DFT code, r²SCAN single point with band energies, 3 runs (56 atoms, 6 k-points): from 2.4 min (bands at 27 k-points) to 6.4 min (bands at 14 k-points) on 16 vCPUs (Intel Xeon), summing to 13 min.", "Our DFT code, HSE06 single point with band energies (56 atoms, 4 k-points, bands at 1 k-point): 24 min on 32 vCPUs (Intel Xeon).", "Our DFT code, r²SCAN single point with band energies (56 atoms, 18 k-points, bands at 4 k-points): 55 s on 16 vCPUs (AMD EPYC).", "Our DFT code, r²SCAN DFPT Γ-point phonons, permittivity and Born charges with their ground state (56 atoms, 12 k-points, 24-point k-mesh for the density and further k-points of its own for the field's response): 31 min on 16 vCPUs (AMD EPYC).", "pydefect, finite-size charge corrections, 20 runs: 2 to 5 s each on 4 vCPUs, summing to 62 s.", "Its runs, timed or not, include those on the perfect crystal, and the semilocal search for the defect's structures."]}}